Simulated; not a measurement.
{"formula": "Sc8Sn", "space_group": "I4/mmm", "property": "altermagnetism and spin splitting", "method": {"name": "r²SCAN", "program": "dft", "known_error": "Its classing of a given order agreed with a second analysis for all 137 antiferromagnets in our tests, so it is as sure as the calculated order and structure."}, "notes": ["The values leave out spin–orbit coupling.", "The remaining notes are on the crystal's structure and ground state.", "r²SCAN can give a metal moments that are too large, or that the real one lacks, and can choose the wrong order."], "caution": "The crystal's structure or ground state is in some doubt; see the notes after the results.", "structure": {"cell": {"a": 9.857, "c": 4.488}, "sites": [["Sc", "8h", 0.3401, 0.3401, 0], ["Sc", "8i", 0.329, 0, 0], ["Sn", "2a", 0, 0, 0]], "relaxed_in": "r²SCAN", "starting_structure": "a calculated one from the Alexandria database"}, "values": {"is_altermagnet": false, "largest_spin_moment_within_a_sphere_μB": 0.43, "best_other_order_less_best_altermagnet_meV_per_magnetic_atom": -25}, "ground_state": {"method": "r²SCAN", "program": "dft", "energy_above_hull_meV_per_atom": 66, "magnetic_order": "antiferromagnetic", "kind_of_order_is_decided_in_this_method": false}, "notes_on_the_results": {"notes": ["In the calculated order, spins are parallel out to 3.21 Å, and opposed in all of the Sc2–Sc2 pairs at 3.27 Å and in all of the Sc1–Sc2 pairs at 3.35 Å. An element's sites are numbered as they come in the structure. The real crystal's pattern can be another.", "It isn't an altermagnet, since a translation takes one spin's atoms to the other's, which makes the two spins' bands the same at every k-point. Of the orders that were searched, the best altermagnet lies 25 meV per Sc higher. That compares the best order of each sort on the structure and k-points of the search's rougher runs, and so leaves out what each gains by relaxing.", "The remaining notes are on the crystal's structure and ground state.", "The magnetic order is undecided, since the lowest states are too close to rank with confidence."]}}